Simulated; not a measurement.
{"formula": "NiNp3O10", "space_group": "P-1", "property": "band gap", "method": {"name": "HSE06, without phonons or spin–orbit coupling", "program": "dft", "known_error": "We have no test on such magnets, and in our tests on four magnetic dioxides of actinides HSE06 missed the measured gap by 0.3 eV on average."}, "notes": ["Whether the gap is direct is judged in the zone of the magnetic cell, which is twice as large as the crystal's primitive cell and folds its bands.", "Excitations within a partly filled d shell can absorb light far below this gap.", "Spin–orbit coupling, which is left out, splits a partly filled f shell, and may change this gap markedly.", "The remaining notes are on the crystal's structure and ground state.", "A partly filled 5f shell has several states in r²SCAN, and a calculation can end in one that is up to 0.1 eV per atom above the lowest, with another gap and another ranking of the magnetic orders.", "The ground state's moments on neptunium are the spins alone, without the orbital moments that spin–orbit coupling brings. The real moments on neptunium, and their order, may be quite different, or they may vanish.", "r²SCAN puts the filled 5f levels of neptunium too high and the empty ones too low, so the real gap may be much wider than r²SCAN's, as it was by 1.5 to 2 eV in our tests of three dioxides.", "r²SCAN can choose the wrong magnetic order, or give one to a crystal that really has none."], "values": {"band_gap_eV": 2.89, "gap_type": "indirect", "least_direct_gap_eV": 2.93, "band_gap_with_spin_orbit_eV": null}, "structure": {"cell": {"a": 5.441, "b": 5.498, "c": 7.509, "alpha": 71.04, "beta": 70.43, "gamma": 73.04}, "sites": [["Ni", "1a", 0, 0, 0], ["Np", "1b", 0, 0, 0.5], ["Np", "2i", 0.4762, 0.5493, 0.2273], ["O", "2i", 0.0806, 0.9231, 0.2527], ["O", "2i", 0.2274, 0.3374, 0.347], ["O", "2i", 0.2823, 0.2384, 0.8756], ["O", "2i", 0.3069, 0.6942, 0.959], ["O", "2i", 0.323, 0.7182, 0.5273]], "relaxed_in": "r²SCAN", "starting_structure": "a guess, made by putting other elements into another crystal's structure, and relaxing or resizing it with learned potentials"}, "ground_state": {"method": "r²SCAN", "program": "dft", "energy_above_hull_meV_per_atom": 0, "band_gap_eV": 1.24, "band_gap_with_spin_orbit_eV": 0.89, "magnetic_order": "antiferromagnetic"}, "notes_on_the_results": {"notes": ["HSE06 with spin–orbit coupling isn't set up here for magnets. The change that the coupling makes in r²SCAN would leave a gap of 2.54 eV, but what it does to this partly filled shell there needn't hold in HSE06."]}, "run_times": {"this_property": ["HSE06 single point with band energies, 2 runs (28 atoms, 24 k-points, bands at 6 k-points, spin-polarised): 9.2 to 18 min each on 16 vCPUs.", "PBEsol+U single point, 2 runs (28 atoms, 8 k-points, spin-polarised): 66 to 70 s each on 4 vCPUs (Intel Xeon).", "PBEsol+U search for the lowest filling of the orbitals (28 atoms, 8 k-points, spin-polarised, light settings): 5.3 min on 4 vCPUs (Intel Xeon).", "Together these used 7.8 vCPU-hours."]}}